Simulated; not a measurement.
{"formula": "Sr2ZrO4", "space_group": "Pbam", "property": "point defect", "of": {"defect": "interstitial Sr"}, "method": {"name": "r²SCAN supercell at one k-point, searched from several starting structures in PBEsol, relaxed in VASP, given its energies by single points in our DFT code, corrected for its size, and set against HSE06's band edges", "program": "VASP 6.6.1 for the supercells' structures, with our DFT code for their energies, our DFT code for the band edges and the permittivity, and pydefect 0.10.1 for the correction", "known_error": "This sort of defect wasn't checked systematically, but donors' levels deeper than 0.1 eV were 0.4 eV from measured ones on average, and anion vacancies' 0.6 eV; formation energies were 0.5 eV off for Schottky and Frenkel pairs, nearly all in halides, and a like calculation of neutral oxygen vacancies was 0.8 eV off. All those tests but the oxygen vacancies' had VASP's energies for the supercells, and not our DFT code's. The cells weren't relaxed again in our DFT code, which would usually change the energies only slightly. A capture's relaxation and emission peak are more sensitive to that."}, "notes": ["Charges from +2 to 0 were calculated, in a supercell of 84 atoms whose images lie 11.8 Å apart. There, at one mean-value k-point, away from Γ, VASP relaxed seven defect structures with PBEsol, and then, with r²SCAN, the best at each charge that the defect held. A relaxation stops, often at its first step in the second functional, once it is predicted to gain under 4 meV more in the first or 8 meV in the second, and that gain is counted. One that runs out of steps may have up to 50 meV left. The size correction (after Kumagai and Oba) uses a static permittivity of 12 to 50 by axis.", "Only its likeliest places were calculated, so a lower one may have been missed. Only the nearest neighbours are listed, so longer bonds may be left out. HSE06 often makes so wide a gap too narrow, by a few tenths of an eV or, in the widest, by over 2 eV, so levels may lie further from one edge or both than is given, and one just inside the true gap may be missed. The edges' error also passes into the formation energies of charged states, and of those with a shallow or localised carrier.", "The remaining notes are on the crystal's structure and ground state.", "The gap in r²SCAN is typically 20 to 30% too narrow, by our tests."], "caution": "Some of these results are doubtful; see the notes after them.", "structure": {"cell": {"a": 6.052, "b": 10.252, "c": 3.381}, "sites": [["Sr", "4g", 0.0669, 0.3204, 0], ["Zr", "2b", 0, 0, 0.5], ["O", "4g", 0.2146, 0.0458, 0], ["O", "4h", 0.1322, 0.8139, 0.5]], "relaxed_in": "r²SCAN", "starting_structure": "a calculated one from the Open Quantum Materials Database"}, "values": {"host_band_gap_eV": 5.11, "stable_charges": [2, 1, 0], "further_charges_may_be_stable": true, "transition_levels": [{"charges": "+2/+1", "above_valence_band_eV": 4.1, "below_conduction_band_eV": 1.01, "kind": "electron localised at the defect"}, {"charges": "+1/0", "above_valence_band_eV": null, "below_conduction_band_eV": null}], "formation_energy_with_fermi_level_at_valence_band_top_eV": {"+2": -4.43, "+1": -0.34, "0": 4.43}, "formation_energy_with_fermi_level_in_mid_gap_eV": 0.68, "growth_for_these_energies": {"favours_the_defect": "most", "chemical_potentials_from_elements_at_0_K_eV": {"Sr": 0.0}, "in_equilibrium_with": ["the phases into which the crystal would decompose, in its place", "elemental Sr"]}, "opposite_growth": {"chemical_potentials_from_elements_at_0_K_eV": {"Sr": -4.85}, "in_equilibrium_with": ["the phases into which the crystal would decompose, in its place", "O₂ gas at 1000 K and 1 bar", "solid SrO from the Materials Project"], "adds_to_formation_energy_eV": 4.85}, "unpaired_electrons": {"+2": 0, "+1": 1, "0": 0}, "capture_of_a_carrier": {"charge_before": 1, "captures": "hole", "zero_phonon_line_eV": 4.1, "relaxation_energy_eV": 1.51, "mean_phonon_energy_meV": 45, "huang_rhys_factor": null, "classical_barrier_to_nonradiative_capture_eV": 1.1, "emission_peak_if_radiative_eV": 2.58, "emission_width_at_300_K_eV": 0.73}}, "ground_state": {"method": "r²SCAN", "program": "our DFT code", "energy_above_hull_meV_per_atom": 30, "magnetic_order": "none"}, "notes_on_the_results": {"notes": ["Aligned by the mean electrostatic potential, HSE06's valence-band top lies 0.75 eV below r²SCAN's, and its conduction-band bottom 0.30 eV above r²SCAN's, whose gap is 4.06 eV with the supercell's settings. Unless it is said below, a deep level stays put while those edges move, so its depth changes by that edge's shift.", "The formation energies and levels are from single points in our DFT code with r²SCAN, at the same k-point, on the structures that VASP relaxed: the perfect cell's and the defect's at charges of +2, +1 and 0, and also as the trapped electron distorts it. The elements' energies are our DFT code's too, as the chemical potentials are. The structures, the spins, the orbitals that decide which states count and the relaxation that follows a capture are VASP's. So are r²SCAN's own gap and band edges above, and the energy by which the perfect crystal traps a carrier, which therefore compares only roughly with the energies here.", "At the level (+2/+1) the electron is localised on a single Zr (one with 6 O neighbours). Its energy is taken from the orbital that it fills, in the distorted cell with that orbital empty, since r²SCAN would spread it out, and moves with the conduction-band bottom from r²SCAN to HSE06. The level (+1/0) isn't settled, since if the localised electron comes out too deep, it comes out too near the conduction band. The crossing (+2/0) doesn't depend on that, and lies 4.43 eV above the valence-band top.", "At a charge of +2, it has 6 O at 2.44 to 2.85 Å and 4 Sr at 2.91 Å. At a charge of 0, it has 5 O at 2.33 to 2.63 Å and 1 Zr at 2.80 Å, and one Zr atom has moved 1.0 Å away from it. At a charge of +1 the defect has the localised electron. 62% of its orbital is on one Zr. The Zr's 6 bonds to O, of 2.05 to 2.32 Å, change by between −0.05 and +0.63 Å. The Zr moves 0.43 Å relative to those neighbours.", "These energies put the crystal 30 meV per atom above its competing phases of other formulas, which is within the functional's error, so it is taken as level with them, which narrows the chemical potentials' range or fixes them.", "At a charge of +1 the defect can capture a hole from the valence-band top, which frees 4.10 eV. The atoms then move, by 8.3 amu^½ Å in mass-weighted distance, and give 1.51 eV to phonons, so the emission peaks at 2.58 eV. Of that relaxation, 0.39 eV is the correction for the cell's size, mostly for the ions' polarisation beyond it. The motion and its forces are only those within the cell. By the forces that set off that motion, the phonons' mean energy is 45 meV, and so the Huang–Rhys factor is 33. That makes the band 0.62 eV wide at half its height in the cold, and 0.73 eV at 300 K. The two states' parabolas cross 1.1 eV up, which is the classical barrier to capture without light. Any error in HSE06's gap passes into these energies. Stiff modes rule the phonons' mean energy, and far softer ones the atoms' motion, so that Huang–Rhys factor can't be trusted. The hole is taken from its band's edge, though by this method it first traps itself in this crystal, by 0.61 eV, which would lower the zero-phonon line by as much. In our tests in GaN, this method's emission peaks were 0.15 to 0.9 eV too low.", "No run was made at a negative charge, since the search stops where PBEsol shows no level of the defect's own for more electrons, so such a state isn't ruled out.", "By this method an electron also traps itself in the perfect crystal, by 0.30 eV, so no more than the rest of its depth binds it to the defect.", "These numbers aren't settled, and are only for information. Counted from the valence-band top, the runs put the level (+1/0) at 4.76 eV.", "O₂ is taken as no richer than at 1000 K and 1 bar, and all else is at 0 K. With the Fermi level less than 2.22 eV above the valence-band top its energy is below zero, so it would form until it had pushed the Fermi level back.", "The remaining notes are on the crystal's structure and ground state.", "Another structure of this formula, one built by analogy in space group P4_2/ncm, lies 15 meV per atom below the crystal."]}, "run_times": {"this_property": ["Our DFT code, r²SCAN single point (14 atoms, 48 k-points): 11 s on 4 vCPUs (AMD EPYC).", "Our DFT code, HSE06 single point with band energies (14 atoms, 30 k-points, bands at 3 k-points): 43 s on 16 vCPUs (AMD EPYC).", "Our DFT code, r²SCAN single point with band energies (14 atoms, 135 k-points, bands at 4 k-points): 17 s on 4 vCPUs (AMD EPYC).", "Our DFT code, r²SCAN DFPT Γ-point phonons, permittivity and Born charges with their ground state (14 atoms, 48 k-points, further k-points of its own for the field's response): 21 s on 16 vCPUs (AMD EPYC).", "pydefect, finite-size charge corrections, 12 runs: 2 to 5 s each on 4 vCPUs (AMD EPYC), summing to 40 s.", "Our DFT code, r²SCAN single point, 5 runs (1 k-point): from 24 s (85 atoms, charged cell) to 67 s (84 atoms) on 4 vCPUs (Intel Xeon), summing to 3.6 min.", "Our DFT code, r²SCAN single point with band energies (14 atoms, 135 k-points, bands at 16 k-points): 70 s on 4 vCPUs (Intel Xeon).", "Its runs, timed or not, include those on the perfect crystal, and any on an element, but not those behind its hull of competing phases."]}}